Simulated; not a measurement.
{"formula": "HfZr3C4", "space_group": "Pm-3m", "property": "band gap", "method": {"name": "HSE06, without phonons or spin–orbit coupling", "program": "dft", "known_error": "In our tests HSE06 closed several narrow gaps, of up to 0.3 eV, and an optical one of 0.75 eV. A zero can also be false where the real crystal has a lower symmetry."}, "structure": {"cell": {"a": 4.694}, "sites": [["Hf", "1a", 0, 0, 0], ["Zr", "3c", 0, 0.5, 0.5], ["C", "1b", 0.5, 0.5, 0.5], ["C", "3d", 0.5, 0, 0]], "relaxed_in": "r²SCAN", "starting_structure": "a calculated one from the Alexandria database"}, "values": {"band_gap_eV": 0.0}, "ground_state": {"method": "r²SCAN", "program": "dft", "energy_above_hull_meV_per_atom": 4, "band_gap_eV": 0.0, "band_gap_with_spin_orbit_eV": 0.0, "magnetic_order": "none"}, "run_times": {"this_property": ["HSE06 single point with band energies (8 atoms, 128 k-points, bands at 2 k-points): 29 s on 16 vCPUs (AMD EPYC)."]}}